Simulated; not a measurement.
{"formula": "AgZn2F5", "space_group": "Cmcm", "property": "Seebeck coefficient against doping and temperature", "of": {"carriers": "electrons"}, "method": {"name": "Boltzmann equation at a constant relaxation time, on r²SCAN's bands with spin–orbit coupling", "program": "The DFT code and BoltzTraP2 26.3.1", "known_error": "In our only tests with gaps over 1 eV in r²SCAN, on three oxides and TiCoSb, whose gaps reach 2.2 eV, it fell short of all 14 measured coefficients, typically by a third. Our checks add no k-points between the lines that a note describes, so a value can occasionally be off by several times what they show, above all where many bands cross near an edge, as in a supercell."}, "notes": ["Each mass is that of one parabolic band with as many electrons and the same conductivity or Seebeck coefficient.", "The values without an axis are for grains of all orientations side by side.", "While one sign of carrier conducts, the coefficient depends on how the relaxation time changes with energy, and not on its length. The second set of values has scattering in proportion to the density of states, which in doped crystals missed measurements by more, nearly always falling short, and sometimes had the wrong sign.", "The highest power factor is sought among the dopings of 10¹⁷ to 10²¹ per cm³ that give the coefficient the carriers' own sign, and leave the Fermi level within 0.5 eV of the gap.", "Doping only moves the Fermi level in the static crystal's bands, which is crude at 10²¹ per cm³. Phonon drag and polarons are left out, and whether the crystal can be so doped or so heated isn't calculated.", "The remaining notes are on the crystal's structure and ground state.", "r²SCAN puts Cu's and Ag's filled d levels too high, so such a compound's gap is typically 1 to 2 eV too narrow, and can close."], "values": {"net_doping_per_cm3": [1e+18, 1e+19, 1e+20, 1e+21], "seebeck_coefficient_microvolt_per_K": {"300 K": [-396, -206, -64, null], "600 K": [-486, -290, -118, null], "900 K": [-539, -342, -159, null]}, "seebeck_coefficient_with_scattering_by_density_of_states_microvolt_per_K": {"300 K": [-352, -166, -42, null], "600 K": [-440, -246, -84, null], "900 K": [-492, -296, -119, null]}, "seebeck_coefficient_by_axis_microvolt_per_K": {"a": {"300 K": [null, -206, -64, null], "600 K": [-486, -290, -118, null], "900 K": [-539, -342, -159, null]}, "b": {"300 K": [-396, -206, -64, null], "600 K": [-486, -290, -118, null], "900 K": [-539, -342, -159, null]}, "c": {"300 K": [null, null, -64, null], "600 K": [null, null, -118, null], "900 K": [-539, -342, -159, null]}}, "conductivity_over_relaxation_time_1e18_per_ohm_m_s": {"300 K": [0.06, 0.59, 5.8, null], "600 K": [0.059, 0.58, 5.7, null], "900 K": [0.057, 0.57, 5.6, null]}, "conductivity_over_relaxation_time_by_axis_1e18_per_ohm_m_s": {"a": {"300 K": [null, 0.63, 6.1, null], "600 K": [0.062, 0.62, 6.1, null], "900 K": [0.061, 0.61, 6.0, null]}, "b": {"300 K": [0.055, 0.55, 5.4, null], "600 K": [0.054, 0.54, 5.3, null], "900 K": [0.053, 0.53, 5.2, null]}, "c": {"300 K": [null, null, 5.8, null], "600 K": [null, null, 5.8, null], "900 K": [0.058, 0.58, 5.7, null]}}, "undoped_seebeck_coefficient_microvolt_per_K": {"900 K": -842}, "undoped_seebeck_coefficient_with_scattering_by_density_of_states_microvolt_per_K": {"900 K": -996}, "undoped_seebeck_coefficient_by_axis_microvolt_per_K": {"a": {"900 K": -554}, "b": {"900 K": -1049}, "c": {"900 K": -1032}}, "undoped_conductivity_over_relaxation_time_1e18_per_ohm_m_s": {"900 K": 0.00017}, "undoped_conductivity_over_relaxation_time_by_axis_1e18_per_ohm_m_s": {"a": {"900 K": 0.00021}, "b": {"900 K": 0.00014}, "c": {"900 K": 0.00016}}, "undoped_carriers_of_each_sign_per_cm3": {"900 K": 2700000000000000.0}, "fermi_level_above_the_conduction_band_bottom_eV": {"300 K": [-0.05, 0.02, 0.16, null], "600 K": [-0.16, -0.04, 0.15, null], "900 K": [-0.29, -0.11, 0.12, null]}, "conductivity_mass_in_electron_masses": {"300 K": [0.47, 0.47, 0.49, null], "600 K": [0.48, 0.48, 0.49, null], "900 K": [0.49, 0.49, 0.5, null]}, "seebeck_mass_in_electron_masses": {"300 K": [0.47, 0.47, 0.47, null], "600 K": [0.47, 0.47, 0.48, null], "900 K": [0.47, 0.47, 0.48, null]}, "highest_power_factor_over_relaxation_time_1e10_W_per_m_K2_s": {"300 K": 2.9, "600 K": 8.0, "900 K": 15}, "doping_at_that_power_factor_per_cm3": {"300 K": 3e+19, "600 K": 8e+19, "900 K": 1e+20}, "seebeck_coefficient_at_that_power_factor_microvolt_per_K": {"300 K": -129, "600 K": -132, "900 K": -133}, "gap_of_these_bands_eV": 1.83}, "structure": {"cell": {"a": 3.978, "b": 10.273, "c": 10.075}, "sites": [["Ag", "4c", 0, 0.0649, 0.25], ["Zn", "8f", 0, 0.3576, 0.061], ["F", "4c", 0, 0.3036, 0.25], ["F", "8f", 0, 0.1742, 0.5335], ["F", "8f", 0, 0.4533, 0.6162]], "relaxed_in": "r²SCAN", "starting_structure": "a calculated one from the Alexandria database"}, "ground_state": {"method": "r²SCAN", "program": "dft", "energy_above_hull_meV_per_atom": 34, "magnetic_order": "none"}, "notes_on_the_results": {"notes": ["The bands have a gap of 1.83 eV, against a gap of 1.88 eV without spin–orbit coupling.", "Within 0.3 eV of their bottom, the conduction bands have minima at Γ (one valley).", "The sums count the calculated bands' states within 1.2 eV of the band edges, with BoltzTraP2's limit on the Fermi function's argument (fd._FD_XMAX) set to 60. For the second set, our script finds the mean squared velocity at each energy in bins of 0.005 meV, on up to eight randomly shifted k-meshes.", "BoltzTraP2 interpolated the bands from 289 k-points that symmetry leaves distinct, and misses further points near the edges by about 1 meV. The crystal's lattice planes lie up to 10.1 Å apart, so each k-point near a band edge was put on a line of 12 across the zone, at right angles to those planes. As a check, the sums were repeated with lines of half as many, and with a Fourier series that is smoother from one line to the next, each time with other random shifts. That changes the given tables of Seebeck coefficients and conductivities by 5% or less, with a coefficient's size taken as at least 86 μV/K and at most 500. Any that it changes by over 5%, or doesn't give, is null, as is an axis's coefficient wherever its conductivity is. So is any mass or power factor that rests on one, or itself changes by over 10%, or whose best doping isn't settled.", "The undoped values hang on the gap, and the coefficient above all on the assumption that electrons and holes have the same relaxation time. At 900 K they hold only for a perfect crystal, since a real one's defects can outnumber so few carriers. At 300 and 600 K so few carriers cross the gap that they aren't given.", "A Seebeck coefficient is also null where the Fermi level would lie over 0.5 eV beyond the gap, which wasn't calculated."]}, "run_times": {"this_property": ["r²SCAN+SOC single point with band energies, 3 runs (16 atoms, 48 k-points): from 14 s (bands at 40 k-points) to 26 s (bands at 82 k-points) on 16 vCPUs (AMD EPYC), summing to 54 s.", "r²SCAN+SOC single point with band energies (16 atoms, 48 k-points, bands at 174 k-points): 89 s on 16 vCPUs (Intel Xeon).", "BoltzTraP2, band interpolation and Boltzmann transport, 3 runs (16 atoms, 8 bands): from 9 s (289 irreducible k-points) to 15 s (192 irreducible k-points) on 4 vCPUs (AMD EPYC), summing to 36 s.", "BoltzTraP2, band interpolation and search for valleys (16 atoms, 8 bands, 121 irreducible k-points): 3 s on 4 vCPUs (AMD EPYC).", "Together these used 41 vCPU-minutes."]}}